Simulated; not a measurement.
{"formula": "KCuF3", "space_group": "P4/mbm", "property": "band gap and magnetic moments under pressure", "method": {"name": "r²SCAN, from cells of slightly less and more volume with the shape and atoms relaxed, at 0 K", "program": "dft", "known_error": "In our tests of r²SCAN on nine mostly stiff crystals without moments, the gap's dE/d ln V was on average 1.0 eV from the measured one and its dE/dP 7 meV per GPa, though a soft crystal's error per GPa can be many times that, and those tests say nothing of a magnet's slopes."}, "notes": ["The remaining notes are on the crystal's structure and ground state.", "r²SCAN can choose the wrong magnetic order, or give one to a crystal that really has none."], "caution": "The crystal's structure or ground state is in some doubt; see the notes after the results.", "values": {"gap_slope_with_pressure_meV_per_GPa": -62.4, "gap_slope_with_log_volume_eV": 3.77, "least_direct_gap_slope_with_log_volume_eV": 3.77, "log_moment_slope_with_log_volume": 0.09, "hydrostatic_bulk_modulus_GPa": 60.4}, "structure": {"cell": {"a": 5.827, "c": 3.907}, "sites": [["K", "2a", 0, 0, 0], ["Cu", "2c", 0, 0.5, 0.5], ["F", "2d", 0, 0.5, 0], ["F", "4h", 0.2288, 0.7288, 0.5]], "relaxed_in": "r²SCAN", "starting_structure": "a calculated one from the Materials Project"}, "ground_state": {"method": "r²SCAN", "program": "dft", "energy_above_hull_meV_per_atom": 0, "band_gap_eV": 1.24, "magnetic_order": "antiferromagnetic"}, "notes_on_the_results": {"notes": ["With 2% less and more volume (steps of 0.02 in ln V), and the shape and atoms relaxed, in the same magnetic order, the pressure changes by +1.31 and −1.11 GPa, which is a bulk modulus of 60.4 GPa. Each 1% of volume changes a by 0.44% and c by 0.12%.", "The r²SCAN gap changes by −75 meV when squeezed and by +76 meV when stretched, so dE/d ln V is 3.77 eV and dE/dP is −62.4 meV per GPa.", "The least direct gap changes by −74 meV when squeezed and by +77 meV when stretched, so its dE/d ln V is 3.77 eV and its dE/dP is −62.4 meV per GPa.", "The integral of the spin density's size, which is 0.19 μB per atom, changes by −0.21% when squeezed and by +0.16% when stretched, so d ln m/d ln V is 0.09.", "The remaining notes are on the crystal's structure and ground state.", "Without a U, the gap in r²SCAN of a compound with moments on an open d shell can be several times too narrow."]}, "run_times": {"this_property": ["r²SCAN relaxation in a fixed cell, 5 runs (20 atoms, 150 k-points, spin-polarised): from 13 s (1 step) to 24 s (4 steps) on 16 vCPUs, summing to 86 s.", "r²SCAN single point with band energies, 3 runs (20 atoms, 150 k-points, spin-polarised): from 13 s (bands at 30 k-points) to 14 s (bands at 19 k-points) on 16 vCPUs, summing to 41 s.", "Together these used 34 vCPU-minutes."]}}